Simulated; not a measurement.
{"formula": "BaNbO3", "space_group": "Pm-3m", "property": "Bader charges", "method": {"name": "r²SCAN, with Bader's analysis of the density", "program": "our DFT code", "known_error": "In our tests on over 100 crystals, our DFT code's and VASP's mean charges of an element differed by 0.01 e in the median, and by about 0.3 e at most, in perchlorates, where our DFT code's match a calculation with all the electrons."}, "notes": ["A Bader charge is not an oxidation state: in a salt it's usually smaller, and in an alloy it also counts how the atoms share the space.", "Our own script averages the atoms' charges, and gives any maximum of the density on a bond between two like atoms of a non-metal or metalloid to those atoms.", "Electrons between the atoms, as in an electride, count as an atom's unless the density has a maximum there."], "values": {"mean_charges_e": {"Ba": 1.56, "Nb": 2.47, "O": -1.34}, "mean_basin_volumes_Å3": {"Ba": 21.3, "Nb": 10.0, "O": 12.6}}, "structure": {"cell": {"a": 4.1}, "sites": [["Ba", "1a", 0, 0, 0], ["Nb", "1b", 0.5, 0.5, 0.5], ["O", "3c", 0, 0.5, 0.5]], "relaxed_in": "r²SCAN", "starting_structure": "a calculated one from the Materials Project"}, "ground_state": {"method": "r²SCAN", "program": "our DFT code", "energy_above_hull_meV_per_atom": 0, "magnetic_order": "none"}, "run_times": {"this_property": ["Our DFT code, r²SCAN single point with Bader charges (5 atoms, 1,372 k-points): 3 s on 4 vCPUs (AMD EPYC)."]}}